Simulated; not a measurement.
{"formula": "NiIrZnSn", "space_group": "F-43m", "property": "plasma frequency and Fermi velocity", "method": {"name": "r²SCAN", "program": "The DFT code and BoltzTraP2 26.3.1", "known_error": "In our tests on 28 metals, its plasma frequencies missed the measured ones by 13% in the median and were mostly too high, most of all in the magnets Fe and FeSn, at 1.7 and 2.6 times the measured."}, "notes": ["BoltzTraP2 interpolated the bands from 120 irreducible k-points. The sums over the Fermi surface are at 300 K, without spin–orbit coupling. The plasma frequency is Drude's, unscreened. All electrons are taken to have one mean free path λ, which isn't calculated. Correlations that make electrons heavier are left out.", "These are the figures of the magnetic order that is given, and can change much with that order."], "caution": "The crystal's structure or ground state is in some doubt; see the notes after the results.", "structure": {"cell": {"a": 6.155}, "sites": [["Ni", "4a", 0, 0, 0], ["Ir", "4b", 0.5, 0.5, 0.5], ["Zn", "4c", 0.25, 0.25, 0.25], ["Sn", "4d", 0.75, 0.75, 0.75]], "relaxed_in": "r²SCAN", "starting_structure": "a calculated one from the Alexandria database"}, "values": {"plasma_frequency_eV": 6.38, "rms_fermi_velocity_1e5_m_per_s": 6.3, "resistivity_times_mean_free_path_1e-16_ohm_m2": 8.44, "spin_polarisation_of_current_percent": 10}, "ground_state": {"method": "r²SCAN", "program": "dft", "energy_above_hull_meV_per_atom": 119, "magnetic_order": "ferromagnetic", "kind_of_order_is_decided_in_this_method": false}, "notes_on_the_results": {"notes": ["The mean plasma frequency is 4.72 eV for the majority spin and 4.29 eV for the minority spin, which add in squares. In these sums the two spins have 0.27 and 0.30 states per eV and atom, with root-mean-square velocities of 6.82 and 5.81 × 10⁵ m/s. With one relaxation time, the current's spin polarisation is 10%, in favour of the majority spin.", "The remaining notes are on the crystal's structure and ground state.", "The magnetic order is undecided, since the lowest states are too close to rank with confidence. DFT often gives a metal weak moments that the real one lacks, so this one's may not be real."]}, "run_times": {"this_property": ["r²SCAN single point with band energies, 3 runs (4 atoms, 15×15×15 k-mesh, spin-polarised): from 33 s (bands at 56 k-points) to 54 s (bands at 320 k-points) on 4 vCPUs (Intel Xeon), summing to 2.1 min.", "BoltzTraP2, band interpolation and Boltzmann transport, 2 runs (4 atoms, 6 bands): 15 s (120 irreducible k-points) and 16 s (56 irreducible k-points) on 4 vCPUs (AMD EPYC).", "Together these used 11 vCPU-minutes."]}}